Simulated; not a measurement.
{"formula": "CaFeOS", "space_group": "P6_3mc", "property": "altermagnetism and spin splitting", "method": {"name": "r²SCAN", "program": "dft", "known_error": "Its classing of a given order agreed with a second analysis for all 137 antiferromagnets in our tests, so it is as sure as the calculated order and structure."}, "notes": ["These values belong to the calculated collinear order, which may well not be the real one, and another order would have others.", "The remaining notes are on the crystal's structure and ground state.", "r²SCAN can choose the wrong magnetic order, or give one to a crystal that really has none.", "r²SCAN puts the magnetic metals Cr, Fe and Co too low in energy beside many of their compounds, so this crystal's energy above the hull may be too high."], "caution": "The crystal's structure or ground state is in some doubt; see the notes after the results.", "structure": {"cell": {"a": 3.753, "c": 11.154}, "sites": [["Ca", "2b", "1/3", "2/3", 0], ["Fe", "2a", 0, 0, 0.2342], ["O", "2a", 0, 0, 0.0678], ["S", "2b", "1/3", "2/3", 0.3164]], "relaxed_in": "r²SCAN", "starting_structure": "a measured one from the Crystallography Open Database"}, "values": {"is_altermagnet": false, "largest_spin_moment_within_a_sphere_μB": 2.95, "best_other_order_less_best_altermagnet_meV_per_magnetic_atom": -184}, "ground_state": {"method": "r²SCAN", "program": "dft", "energy_above_hull_meV_per_atom": 44, "magnetic_order": "antiferromagnetic"}, "notes_on_the_results": {"notes": ["In the calculated order, spins are opposed in 2/3 of the Fe–Fe pairs at 3.75 Å. The real crystal's pattern can be another.", "It isn't an altermagnet, since a translation takes one spin's atoms to the other's, which makes the two spins' bands the same at every k-point. Of the orders that were searched, the best altermagnet lies 184 meV per Fe higher. That compares the best order of each sort on the structure and k-points of the search's rougher runs, and so leaves out what each gains by relaxing.", "The remaining notes are on the crystal's structure and ground state.", "In its magnetic order, a distortion shifts atoms by up to 0.08 Å, which is averaged out in the structure that is given.", "Without a U, the gap in r²SCAN of a compound with moments on an open d shell can be several times too narrow."]}}